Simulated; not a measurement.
{"formula": "CaRhPt", "space_group": "Imma", "property": "relaxed structure and formation energy", "method": {"name": "r²SCAN", "program": "our DFT code", "known_error": "On alloys and other crystals with few anions or none in our tests, it missed measured formation enthalpies by 0.05 eV per atom and volumes by 1.5% on average. Its competing phases and elements may have used one too. Put on one zero, their energies agreed within 0.13 meV per atom in nine of ten, but about one magnetic run in fifty ended in another state."}, "notes": ["A learned potential took the relaxation's first steps, and DFT finished it. No distortion of lower symmetry was looked for, except any that an order of spins or orbitals brings, so the crystal may be unstable against one.", "The values with spin–orbit coupling rest on a further run, with no atom moved. All the others leave it out. In our tests on six compounds, our DFT code and VASP differed by 0.01 eV per atom on average in the coupling's effect on the formation energy.", "The hull is built from a list of measured and predicted phases of these elements, in the same method. Most of those were relaxed by a learned potential and then loosely by DFT, which in a few left the potential's cell as it was.", "In our tests the cohesive energies of 22 transition metals missed by 0.4 eV per atom on average, and a compound carries its elements' errors in proportion.", "The states at the Fermi level are averaged over about 0.1 eV.", "The formation energy is relative to fcc Ca, fcc Rh and fcc Pt.", "Our list of phases has no other structure of this formula, so none was compared."], "values": {"formation_energy_eV_per_atom": -0.787, "energy_above_hull_meV_per_atom": 0, "cohesive_energy_eV_per_atom": 5.19, "band_gap_eV": 0.0, "states_at_fermi_level_per_eV_per_atom": 0.48, "unenhanced_sommerfeld_coefficient_mJ_per_K2_per_mol_of_atoms": 1.14, "density_g_per_cm3": 10.37, "volume_Å3_per_atom": 18.05, "magnetic_order": "none", "formation_energy_with_spin_orbit_eV_per_atom": -0.773, "band_gap_with_spin_orbit_eV": 0.0, "states_at_fermi_level_with_spin_orbit_per_eV_per_atom": 0.52, "dimensions_of_bonding": 3, "is_polar": false, "nearest_neighbours_Å": {"Rh–Rh": 2.66, "Rh–Pt": 2.68, "Ca–Pt": 3.12}, "neighbours": {"Ca": "6 Pt (4 at 3.12 and 2 at 3.16 Å), 6 Rh at 3.14 Å and 4 Ca at 3.28 Å", "Rh": "2 Rh at 2.66 Å, 4 Pt at 2.68 Å and 6 Ca at 3.14 Å [icosahedron]", "Pt": "4 Rh at 2.68 Å, 2 Pt at 2.68 Å and 6 Ca (4 at 3.12 and 2 at 3.16 Å) [icosahedron]"}, "lowest_mixture_of_other_formulas": [{"formula": "Ca2Rh3Pt", "space_group": "R-3m", "share_of_atoms": 0.5, "formation_energy_eV_per_atom": -0.626, "structure_is_from": "Alexandria"}, {"formula": "Ca2RhPt3", "space_group": "R-3m", "share_of_atoms": 0.5, "formation_energy_eV_per_atom": -0.92, "structure_is_by_analogy": true}], "energy_above_that_mixture_meV_per_atom": -13}, "structure": {"cell": {"a": 5.317, "b": 5.362, "c": 7.598}, "sites": [["Ca", "4e", 0, 0.25, 0.6238], ["Rh", "4c", 0.25, 0.25, 0.25], ["Pt", "4a", 0, 0, 0]], "relaxed_in": "r²SCAN", "before_relaxation": {"source": "a calculated one from the Alexandria database", "space_group": "Imma", "cell": {"a": 5.372, "b": 5.417, "c": 7.64}, "sites": [["Ca", "4e", 0, 0.25, 0.6239], ["Rh", "4c", 0.25, 0.25, 0.25], ["Pt", "4a", 0, 0, 0]]}}, "notes_on_the_results": {"notes": ["The relaxed crystal is itself among the listed phases, one from Alexandria.", "No lower state came from starting with parallel or opposed spins."]}, "run_times": {"relaxation_and_ground_state": ["The learned potential PET-MAD, first guess at the structure, which DFT may not use (6 atoms): 12 s on 4 vCPUs (AMD EPYC).", "Our DFT code, r²SCAN single point, 11 runs: from 6 s (6 atoms, 300 k-points, light settings) to 25 s (12 atoms, 150 k-points, spin-polarised, light settings) on 4 vCPUs (AMD EPYC), summing to 2.4 min.", "Our DFT code, r²SCAN single point, 2 runs (12 atoms, spin-polarised, light settings): 13 s (160 k-points) and 20 s (192 k-points) on 16 vCPUs (AMD EPYC).", "Our DFT code, r²SCAN relaxation (6 atoms, 7×7×7 k-mesh, 5 steps): 14 s on 4 vCPUs (AMD EPYC).", "Our DFT code, r²SCAN relaxation (6 atoms, 9×9×9 k-mesh, 6 steps): 11 s on 16 vCPUs (AMD EPYC).", "Our DFT code, r²SCAN single point with band energies (6 atoms, 432 k-points, bands at 322 k-points): 12 s on 16 vCPUs (AMD EPYC).", "Our DFT code, r²SCAN single point with density of states (6 atoms, 6×6×6 k-mesh, 12×12×12 k-mesh for the density of states): 12 s on 4 vCPUs (AMD EPYC).", "Our DFT code, r²SCAN+SOC single point with density of states (6 atoms, 6×6×6 k-mesh, 12×12×12 k-mesh for the density of states): 28 s on 16 vCPUs (AMD EPYC).", "Together these used 34 vCPU-minutes."]}}